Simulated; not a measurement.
{"formula": "La4SiAsS2", "space_group": "P2/m", "property": "Bader charges", "method": {"name": "r²SCAN+rVV10, with Bader's analysis of the density", "program": "our DFT code", "known_error": "In our tests on over 100 crystals, our DFT code's and VASP's mean charges of an element differed by 0.01 e in the median, and by about 0.3 e at most, in perchlorates, where our DFT code's match a calculation with all the electrons."}, "notes": ["A Bader charge is not an oxidation state: in a salt it's usually smaller, and in an alloy it also counts how the atoms share the space.", "Our own script averages the atoms' charges, and gives any maximum of the density on a bond between two like atoms of a non-metal or metalloid to those atoms.", "Electrons between the atoms, as in an electride, count as an atom's unless the density has a maximum there."], "structure": {"cell": {"a": 7.373, "b": 4.293, "c": 7.445, "beta": 109.65}, "sites": [["La", "2m", 0.2488, 0, 0.7522], ["La", "2n", 0.2495, 0.5, 0.2482], ["Si", "1a", 0, 0, 0], ["As", "1f", 0, 0.5, 0.5], ["S", "1e", 0.5, 0.5, 0], ["S", "1g", 0.5, 0, 0.5]], "relaxed_in": "r²SCAN+rVV10", "starting_structure": "a calculated one from the Alexandria database"}, "values": {"mean_charges_e": {"La": 1.62, "Si": -1.85, "As": -1.73, "S": -1.46}, "mean_basin_volumes_Å3": {"La": 23.1, "Si": 34.9, "As": 34.3, "S": 30.2}}, "ground_state": {"method": "r²SCAN+rVV10", "program": "our DFT code", "energy_above_hull_meV_per_atom": 23, "magnetic_order": "none"}, "run_times": {"this_property": ["Our DFT code, r²SCAN+rVV10 single point with Bader charges (8 atoms, 384 k-points): 15 s on 16 vCPUs (AMD EPYC)."]}}